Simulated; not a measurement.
{"formula": "ZnPdO3", "space_group": "R-3", "property": "electric field gradients and quadrupole couplings", "method": {"name": "r²SCAN", "program": "dft", "known_error": "In our tests on 74 crystals, 83 quadrupole couplings of various elements lay typically 10% from the measured ones, and within 25% four times in five, though small ones can be far off."}, "notes": ["The gradients are for atoms at rest. Vzz is the tensor's principal value of largest size. A coupling is the size of eQVzz/h, for the isotope's tabulated quadrupole moment Q (Stone, IAEA, INDC(NDS)-0833, 2021).", "The remaining notes are on the crystal's structure and ground state.", "The gap of an oxide of Zn, Cd, In or tetravalent Sn in r²SCAN is often half the real one."], "values": {"sites": {"Zn": {"Vzz_1e21_V_per_m2": 3.6, "asymmetry": 0.0, "Vzz_axis": "along c", "isotope": "67Zn", "quadrupole_coupling_size_MHz": 10.6, "highest_NQR_line_MHz": 3.19}, "Pd": {"Vzz_1e21_V_per_m2": null}, "O": {"Vzz_1e21_V_per_m2": -11.6, "asymmetry": 0.21, "isotope": "17O", "quadrupole_coupling_size_MHz": 7.2, "highest_NQR_line_MHz": 2.14}}}, "structure": {"cell": {"a": 5.153, "c": 13.815}, "sites": [["Zn", "6c", 0, 0, 0.1328], ["Pd", "6c", 0, 0, 0.3409], ["O", "18f", 0.0143, 0.3118, 0.2519]], "relaxed_in": "r²SCAN", "starting_structure": "a calculated one from the Open Quantum Materials Database"}, "ground_state": {"method": "r²SCAN", "program": "dft", "energy_above_hull_meV_per_atom": 27, "magnetic_order": "none"}, "notes_on_the_results": {"notes": ["In 10²¹ V/m², Vzz comes out as +0.64 (asymmetry 0.00) at Pd. That isn't given as a value, since it's what is left of large parts that cancel, on which our codes have disagreed."]}, "run_times": {"this_property": ["r²SCAN single point with electric field gradients (10 atoms, 7×7×7 k-mesh): 11 s on 4 vCPUs (AMD EPYC)."]}}